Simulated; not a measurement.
{"formula": "YScSb", "space_group": "P4/nmm", "property": "surface energy and work function", "of": {"face": "(1 0 1)", "terminations": ["Y, with Y at 0.77 Å beneath it as cut", "Sc, with Sb at 0.90 Å beneath it as cut"]}, "method": {"name": "r²SCAN on a slab", "program": "dft", "known_error": "In our r²SCAN tests on four faces of Fe and Ni, work functions were 0.25 to 1.0 eV too low, and Fe's mean surface energy matched measurement; other magnets' are untested."}, "notes": ["Those differ slightly, which adds to the error of any difference between the runs, and can by itself fail a check.", "The slab was started in the crystal's magnetic order, and no other was tried at the face.", "The surface stress is rough: in our test on one face of a metal, it went from 0.8 to 1.9 N/m with the mesh and the thickness.", "The slab's two sides differ, so its energy and stress are their means, and any pair of numbers is in the order of the terminations.", "The slab is bare and stoichiometric. A learned potential (PET-OMat) chose its cut and starting positions, from which r²SCAN relaxed it, with its middle held. A reconstruction may have been missed, and no other thickness was tried.", "The values leave out spin–orbit coupling."], "caution": "The crystal's structure or ground state is in some doubt; see the notes after the results.", "values": {"mean_surface_energy_J_per_m2": 1.29, "work_function_eV": [3.17, 3.06], "mean_tensile_surface_stress_averaged_over_directions_N_per_m": 0.7, "outer_atoms_move_out_from_slab_middle_A": [{"Y": -0.13}, {"Sc": -0.16}]}, "structure": {"origin_choice": 2, "cell": {"a": 4.34, "c": 8.186}, "sites": [["Y", "2c", 0.25, 0.25, 0.3499], ["Sc", "2a", 0.75, 0.25, 0], ["Sb", "2c", 0.25, 0.25, 0.7356]], "relaxed_in": "r²SCAN", "starting_structure": "a calculated one from the Materials Cloud three-dimensional crystals database, as copied in the data set Massive Atomic Diversity", "slab": {"atoms": 18, "thickness_A": 11.5, "surface_cell": {"a": 4.34, "b": 9.27, "gamma": 90.0}}}, "ground_state": {"method": "r²SCAN", "program": "dft", "energy_above_hull_meV_per_atom": 0, "magnetic_order": "ferromagnetic", "kind_of_order_is_decided_in_this_method": false}, "notes_on_the_results": {"notes": ["The cut breaks 12.4 Y–Sb (3.15 to 3.16 Å), 9.9 Y–Sc (3.59 Å), 5.0 Sc–Sb (3.06 Å), 5.0 Sc–Sc (3.07 Å) and 5.0 Y–Y (3.93 Å) bonds per nm², for the two new faces together.", "Another cut of this face gives 1.26 J/m².", "The remaining notes are on the crystal's structure and ground state.", "Learned potentials relaxed some other structures of this formula and put them higher, and DFT didn't calculate them, so one may still be lower.", "The magnetic order is undecided, since the lowest states are too close to rank with confidence. DFT often gives a metal weak moments that the real one lacks, so this one's may not be real."]}, "run_times": {"this_property": ["The learned potential PET-OMat, first guess at the structure, which DFT may not use (6 atoms): 11 s on 4 vCPUs (AMD EPYC).", "The learned potential PET-OMat, screening and relaxations of candidate slabs, 3 runs (at most 96 atoms): from 26 s (1 face) to 92 s (12 faces) on 16 vCPUs, summing to 2.5 min.", "r²SCAN relaxation in a fixed cell, 4 runs (spin-polarised, cell with vacuum): from 18 s (12 atoms, 81 k-points, 4 steps) to 7.5 min (36 atoms, 27 k-points, 5 steps) on 16 vCPUs (AMD EPYC), summing to 14 min.", "r²SCAN single point, 9 runs (spin-polarised): from 17 s (6 atoms, 1,352 k-points) to 6.7 min (36 atoms, 52 k-points, cell with vacuum) on 16 vCPUs (AMD EPYC), summing to 14 min.", "r²SCAN relaxation in a fixed cell (18 atoms, 45 k-points, spin-polarised, cell with vacuum, 4 steps): 2.8 min on 16 vCPUs (AMD EPYC).", "Together these used 8.9 vCPU-hours.", "These runs were for 5 cuts of its faces together."]}}